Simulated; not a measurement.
{"material": "AlN with Gd on 41.7% of the cation sites, stress-free", "series": ["AlN with 20 X on cation sites, in a cell of 48 formula units, stress-free: the element X changes", "AlN with n Gd on cation sites, in a cell of 48 formula units, stress-free: the number n changes"], "method": "Plane-wave PAW DFT in our DFT code, with static nuclei, in a neutral periodic cell of 48 formula units, Al28Gd20N48. Structures were searched with the learned potential PET-MAD, which also proposed the steps, and relaxed on r²SCAN+rVV10's forces at the k-point (¼, ¼, ¼). Values in r²SCAN, PBEsol and LDA are each relaxed again in that functional, on its own lattice, and HSE06's are single points on the r²SCAN+rVV10 structures. Energies, gaps and charges are taken on four k-points that include Γ, after a search for lower electronic states, which also tries spin in the main method, and in the others if the gap is narrow. A gap is between the last filled and the first empty level there, a defect's included. The smooth cutoff is centred at 570 eV, or 510 eV in HSE06. The cell's size and c/a are free, and it keeps its hexagonal or cubic shape. The cations are in one fixed quasi-random arrangement. The 4f shell of Gd is held in the core. Coordinations are Hoppe's effective ones, with their weighted bond lengths. The layered structure is the wurtzite's own cell, relaxed with each column's mean buckling held at zero, so it needn't be a minimum. Rock salt and zinc blende have a quasi-random arrangement of their own. Two cells' levels are lined up by the mean electrostatic potential at their N atoms. There is no vibrational, surface or interface energy.", "known_errors": ["The checks against measurements give mean differences, for r²SCAN+rVV10 unless another method is named. Our marks were set beforehand. A value's is in brackets, and changes between compositions or stresses have to be within 50% of their size, with 80% going the right way.", "The lattice constant a, against AlScN and GaScN films: 0.8% off on 13 values (mark 1%); the changes are 31% off; 9 of 9 go the right way. This met our marks.", "The ratio c/a, against AlScN, AlBN, GaScN and ZnMgO films: 0.9% off on 20 values (mark 1.5%); the changes are 33% off; 12 of 12 go the right way. This met our marks.", "The HSE06 gap, against AlScN, AlBN, AlYN and ZnMgO films: 12% off on 13 values (mark 10%); the changes are 39% off; 7 of 8 go the right way. This missed our marks.", "The dopant's share past which rock salt is lower than wurtzite, against where it first appears in films: 33% off on 4 values (mark 25%). This missed our marks. It's 49% against 35 to 40% in AlScN, 37% against 58% in ZnMgO, and 19% against 30% in AlCrN.", "Other dopants weren't checked, nor the effects of vacancies or strain.", "VASP's r²SCAN+rVV10 differs by 1% on 7 energies (of 339 meV per formula unit on average).", "In undoped crystals, on 33 energies (of 350 meV per formula unit on average), the differences from the RPA are 3% for r²SCAN+rVV10, 5% for r²SCAN, 9% for PBEsol, 6% for LDA and 4% for HSE06.", "A doped cell's stress-free phases are searched twice, the second time harder. So a lower form may remain.", "Another quasi-random arrangement of the dopants changed 36 energies between phases by 5% on average, and 27 meV per formula unit at most."], "energy_over_the_wurtzite_phase_meV_per_formula_unit": {"layered hexagonal (held flat)": {"r²SCAN+rVV10": 197.9, "r²SCAN": 200.7, "PBEsol": 166.0, "LDA": 169.9, "HSE06": 190.1, "methods_agree_on_the_sign": "yes"}, "zinc blende": {"r²SCAN+rVV10": 80.4, "r²SCAN": 81.6, "PBEsol": 81.6, "LDA": 81.3, "HSE06": 87.2, "methods_agree_on_the_sign": "yes"}}, "lowest_of_these": {"r²SCAN+rVV10": "wurtzite", "r²SCAN": "wurtzite", "PBEsol": "wurtzite", "LDA": "wurtzite", "HSE06": "wurtzite"}, "changes": {"from": "AlN, stress-free", "the layered hexagonal (held flat) phase's energy over the wurtzite phase's, in meV per formula unit": {"r²SCAN+rVV10": -19.5, "r²SCAN": -26.7, "PBEsol": -18.7, "LDA": -11.3, "HSE06": -25.8, "methods_agree_on_the_sign": "yes"}, "the zinc blende phase's energy over the wurtzite phase's, in meV per formula unit": {"r²SCAN+rVV10": 32.5, "r²SCAN": 33.3, "PBEsol": 37.1, "LDA": 36.2, "HSE06": 34.9, "methods_agree_on_the_sign": "yes"}, "the wurtzite phase's gap, in eV": {"r²SCAN+rVV10": -2.23, "r²SCAN": -2.21, "PBEsol": -1.9, "LDA": -2.13, "HSE06": -2.3, "methods_agree_on_the_sign": "yes"}, "the wurtzite phase's last filled and first empty levels, in eV": {"HSE06": [0.51, -1.78]}}, "phases": {"wurtzite": {"search": "PET-MAD relaxed 51 starts, of which 51 kept this phase, and r²SCAN+rVV10 refined 2.", "r²SCAN+rVV10": {"a_A": 3.418, "c_A": 5.295, "c_over_a": 1.549, "mean_u": 0.3914, "least_and_most_buckling_of_a_column_A": [0.25, 0.83], "volume_per_cation_site_A3": 26.78, "by_element": {"Al": {"coordination": 3.9, "bond_A": 1.93, "bader_charge_e": 2.47}, "Gd": {"coordination": 4.0, "bond_A": 2.263, "bader_charge_e": 1.85}, "N": {"coordination": 3.2, "bond_A": 1.994, "bader_charge_e": -2.21}}}, "r²SCAN": {"a_A": 3.425, "c_A": 5.309}, "PBEsol": {"a_A": 3.42, "c_A": 5.277}, "LDA": {"a_A": 3.392, "c_A": 5.231}, "gap_eV": {"r²SCAN+rVV10": 2.66, "r²SCAN": 2.69, "PBEsol": 2.21, "LDA": 2.29, "HSE06": 3.33}}, "layered hexagonal (held flat)": {"r²SCAN+rVV10": {"a_A": 3.603, "c_A": 4.735, "c_over_a": 1.314, "mean_u": 0.5, "least_and_most_buckling_of_a_column_A": [0.0, 0.0], "volume_per_cation_site_A3": 26.61, "by_element": {"Al": {"coordination": 3.8, "bond_A": 1.95, "bader_charge_e": 2.47}, "Gd": {"coordination": 4.5, "bond_A": 2.298, "bader_charge_e": 1.87}, "N": {"coordination": 3.3, "bond_A": 2.019, "bader_charge_e": -2.22}}}, "r²SCAN": {"a_A": 3.609, "c_A": 4.767}, "PBEsol": {"a_A": 3.611, "c_A": 4.681}, "LDA": {"a_A": 3.583, "c_A": 4.634}, "gap_eV": {"r²SCAN+rVV10": 1.39, "r²SCAN": 1.43, "PBEsol": 1.09, "LDA": 1.02, "HSE06": 2.03}, "last_filled_and_first_empty_levels'_shifts_from_the_wurtzite_phase_eV": {"HSE06": [0.73, -0.57]}}, "rock salt": {"search": "PET-MAD relaxed 67 starts, of which 65 kept this phase, and r²SCAN+rVV10 refined 6.", "not_found": "In r²SCAN+rVV10 it distorted past our own limit of 0.40 Å rms. It ended 0.60 Å rms from that lattice's sites. That end lies at +218.6 meV per formula unit from the wurtzite phase."}, "zinc blende": {"search": "PET-MAD relaxed 51 starts, of which 51 kept this phase, and r²SCAN+rVV10 refined 2.", "r²SCAN+rVV10": {"a_A": 4.738, "volume_per_cation_site_A3": 26.59, "by_element": {"Al": {"coordination": 3.9, "bond_A": 1.926, "bader_charge_e": 2.47}, "Gd": {"coordination": 4.0, "bond_A": 2.272, "bader_charge_e": 1.84}, "N": {"coordination": 3.2, "bond_A": 1.987, "bader_charge_e": -2.21}}}, "r²SCAN": {"a_A": 4.751}, "PBEsol": {"a_A": 4.738}, "LDA": {"a_A": 4.695}, "gap_eV": {"r²SCAN+rVV10": 2.38, "r²SCAN": 2.42, "PBEsol": 1.95, "LDA": 2.02, "HSE06": 3.07}, "last_filled_and_first_empty_levels'_shifts_from_the_wurtzite_phase_eV": {"HSE06": [0.07, -0.19]}}}, "r²SCAN+rVV10_structure_of_the_wurtzite_phase": {"cell_A": [[10.253, 0.0, 0.0], [0.0, 11.84, 0.0], [0.0, 0.0, 10.591]], "fractional_positions": {"Al": "0.0005 0.0083 0.9821; 0.1652 0.2372 0.9893; 0.9893 0.0139 0.5074; 0.1400 0.2567 0.5116; 0.9921 0.1692 0.7502; 0.1507 0.4081 0.7520; 0.9921 0.6704 0.2710; 0.1501 0.9224 0.2581; 0.9856 0.4936 0.5214; 0.9873 0.6696 0.7440; 0.1545 0.9200 0.7490; 0.3349 0.1752 0.2623; 0.5073 0.4068 0.2682; 0.5201 0.2502 0.5028; 0.5030 0.7521 0.9978; 0.5241 0.9242 0.2547; 0.5110 0.9070 0.7510; 0.8348 0.2506 0.9799; 0.6848 0.0025 0.5106; 0.8368 0.2516 0.5228; 0.6795 0.1627 0.7391; 0.8300 0.4151 0.7461; 0.6588 0.4927 0.9944; 0.8445 0.9073 0.2602; 0.6874 0.4977 0.5134; 0.8334 0.7392 0.5097; 0.6764 0.6652 0.7561; 0.8450 0.9184 0.7359", "Gd": "0.0075 0.1505 0.2424; 0.1569 0.4062 0.2474; 0.9861 0.4925 0.9794; 0.1375 0.7683 0.0124; 0.1428 0.7677 0.4925; 0.3366 0.9947 0.0076; 0.5075 0.2516 0.0046; 0.3387 0.0096 0.4745; 0.3250 0.1574 0.7294; 0.5105 0.4156 0.7330; 0.3298 0.4953 0.0027; 0.3367 0.6793 0.2462; 0.3272 0.4865 0.4924; 0.5242 0.7592 0.5046; 0.3248 0.6809 0.7526; 0.6840 0.9990 0.9828; 0.6781 0.1603 0.2620; 0.8313 0.4178 0.2589; 0.8255 0.7582 0.9935; 0.6698 0.6615 0.2400", "N": "0.0003 0.9731 0.1649; 0.1895 0.2283 0.1703; 0.9863 0.1719 0.4607; 0.1262 0.4077 0.4566; 0.0009 0.0089 0.6862; 0.1354 0.2569 0.6888; 0.9986 0.1676 0.9369; 0.1608 0.3877 0.9335; 0.9974 0.5300 0.1907; 0.1433 0.7643 0.2409; 0.9757 0.6472 0.4532; 0.1336 0.9538 0.4262; 0.9934 0.4996 0.7073; 0.1316 0.7650 0.7087; 0.9892 0.6672 0.9177; 0.1512 0.9396 0.9237; 0.3433 0.0048 0.2336; 0.4897 0.2513 0.2233; 0.3252 0.2044 0.4516; 0.5385 0.4074 0.4547; 0.3360 0.9602 0.6954; 0.5225 0.2307 0.6805; 0.3239 0.1704 0.9361; 0.5090 0.4242 0.9377; 0.3514 0.4868 0.2359; 0.5101 0.7810 0.1798; 0.3335 0.6762 0.4659; 0.5402 0.9377 0.4299; 0.3048 0.4912 0.7114; 0.5301 0.7513 0.7103; 0.3347 0.6862 0.9788; 0.5105 0.8972 0.9263; 0.6899 0.9801 0.1987; 0.8430 0.2516 0.1603; 0.6838 0.1650 0.4732; 0.8347 0.4079 0.4771; 0.6766 0.9957 0.6950; 0.8353 0.2506 0.7012; 0.6863 0.1747 0.9190; 0.8021 0.4049 0.9267; 0.6439 0.4788 0.1751; 0.8546 0.7567 0.2090; 0.6921 0.6480 0.4504; 0.8415 0.9158 0.4511; 0.6940 0.5153 0.6906; 0.8308 0.7526 0.6938; 0.6472 0.6510 0.9444; 0.8645 0.9271 0.9100"}}, "run_times": ["one phase's search with PET-MAD, and its r²SCAN+rVV10 relaxations in our DFT code, 3 runs (96 atoms): 206 to 535 s each on 4 vCPUs (AMD EPYC).", "one phase's search with PET-MAD, and its r²SCAN+rVV10 relaxations in our DFT code, 3 runs (96 atoms): 175 to 1,665 s each on 8 vCPUs (AMD EPYC).", "one route's r²SCAN+rVV10 relaxations and elastic bands in our DFT code, with starts and steps from PET-MAD (96 atoms): 1,420 s on 4 vCPUs (AMD EPYC).", "r²SCAN+rVV10 single points in our DFT code, with a search for lower electronic states and Bader charges (96 atoms): 545 s on 16 vCPUs (AMD EPYC).", "the phases, bands and saddle relaxed again in r²SCAN, in our DFT code, with steps from PET-MAD (96 atoms): 736 s on 8 vCPUs (AMD EPYC).", "r²SCAN single points in our DFT code, with a search for lower electronic states (96 atoms): 157 s on 16 vCPUs (AMD EPYC).", "the phases, bands and saddle relaxed again in PBEsol, in our DFT code, with steps from PET-MAD (96 atoms): 571 s on 8 vCPUs (AMD EPYC).", "PBEsol single points in our DFT code, with a search for lower electronic states (96 atoms): 134 s on 16 vCPUs (AMD EPYC).", "the phases, bands and saddle relaxed again in LDA, in our DFT code, with steps from PET-MAD (96 atoms): 661 s on 8 vCPUs (AMD EPYC).", "LDA single points in our DFT code, with a search for lower electronic states (96 atoms): 93 s on 16 vCPUs (AMD EPYC).", "HSE06 single points in our DFT code, with a search for lower electronic states (96 atoms): 62 s on one H200."]}